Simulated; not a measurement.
{"formula": "Fe3Pt12Ga", "space_group": "P4/mmm", "property": "orbital make-up of the electronic states", "method": {"name": "r²SCAN, with Löwdin's projections of the states", "program": "our DFT code", "known_error": "In our tests on 61 crystals, our DFT code and VASP agreed within 0.05 eV on a centre and 1 point on a share nine times in ten, but another choice of orbitals often changes a share by 10 to 60% of itself, and typically moves a centre by 0.1 eV, or by 0.3 for an early metal's d and 0.7 for a metal's p."}, "notes": ["Our DFT code projects the states on free atoms' orbitals, made orthogonal by Löwdin's method, and our own script averages over energy, so counts and shares are approximate.", "A shell's centre is the mean energy of the middle 80% of its filled states, over all its element's atoms, and its marks are the means around their 10% and 90% points. Its count includes its share of the bonds, so a formally empty shell has one too.", "Energies are from the Fermi level, and states are counted down to −12 eV, or −17 for Ga 4s and Ga 4p. A shell may have gaps between its marks, so its centre is a mean and needn't be a level. Weight in a distant band can pull a mark far out, and the centre too.", "Densities of states are of both spins, and are converged to about 5%, except beside narrow peaks and in dips. Those at the Fermi level are averaged over about 0.1 eV, so beside a steep edge they take in its tail.", "The rest of the states lies in shells that aren't named, such as most elements' outer s, or in no orbital, as between the atoms. Most metals' empty p shells aren't projected on, so their neighbours' counts and shares take in part of that weight.", "These states are calculated without spin–orbit coupling, which would split Pt 5d.", "The remaining notes are on the crystal's structure and ground state.", "r²SCAN puts the magnetic metals Cr, Fe and Co too low in energy beside many of their compounds, so one that has been made can seem unstable, most of all where that element is among its competing phases.", "r²SCAN can give a metal moments that are too large, or that the real one lacks, and can choose the wrong order."], "caution": "The crystal's structure or ground state is in some doubt; see the notes after the results.", "values": {"filled_shells": {"Fe 3d": {"electrons_per_atom": 6.3, "centre_eV": -4.24, "lower_mark_eV": -6.2, "upper_mark_eV": -1.4}, "Pt 5d": {"electrons_per_atom": 9.0, "centre_eV": -3.63, "lower_mark_eV": -6.2, "upper_mark_eV": -1.1}, "Ga 4s": {"electrons_per_atom": 1.3, "centre_eV": -6.98, "lower_mark_eV": -9.9, "upper_mark_eV": -0.8}, "Ga 4p": {"electrons_per_atom": 2.2, "centre_eV": -5.02, "lower_mark_eV": -8.0, "upper_mark_eV": -1.6}}, "states_at_the_fermi_level_per_eV_per_atom": 0.68, "mean_states_per_eV_per_atom_in_ranges_from_the_fermi_level": {"−1.5 to 0 eV": 0.84, "−0.3 to 0 eV": 0.67, "0 to 0.3 eV": 0.61, "0 to 1.5 eV": 0.77}, "shares_at_the_fermi_level_percent": {"Pt 5d": 83, "Fe 3d": 8, "Ga 4p": 1, "the rest": 7}, "states_at_the_fermi_level_per_eV_per_atom_of_its_element": {"Fe 3d": 0.3, "Pt 5d": 0.75, "Ga 4s": 0.039, "Ga 4p": 0.086}}, "structure": {"cell": {"a": 3.884, "c": 15.621}, "sites": [["Fe", "1a", 0, 0, 0], ["Fe", "2g", 0, 0, 0.2501], ["Pt", "1c", 0.5, 0.5, 0], ["Pt", "1d", 0.5, 0.5, 0.5], ["Pt", "2h", 0.5, 0.5, 0.2492], ["Pt", "4i", 0, 0.5, 0.1245], ["Pt", "4i", 0, 0.5, 0.3731], ["Ga", "1b", 0, 0, 0.5]], "relaxed_in": "r²SCAN", "starting_structure": "a calculated one from the Alexandria database"}, "ground_state": {"method": "r²SCAN", "program": "our DFT code", "energy_above_hull_meV_per_atom": 4, "magnetic_order": "antiferromagnetic"}, "notes_on_the_results": {"notes": ["Within 1.5 eV of the Fermi level the density of states, per eV and atom and averaged over about 0.1 eV, is highest (1.67) at +0.75 eV. It stays above half of that from +0.53 to +0.97 eV. Within 1.5 eV of the Fermi level it is lowest (0.36) at the upper end of that range.", "The remaining notes are on the crystal's structure and ground state.", "In its magnetic order, a distortion strains the crystal by up to 0.5%, which is averaged out in the structure that is given."]}, "run_times": {"this_property": ["Our DFT code, r²SCAN single point with density of states (32 atoms, 225 k-points, 1,377-point k-mesh for the density of states, spin-polarised): 8.6 min on 16 vCPUs (Intel Xeon)."]}}